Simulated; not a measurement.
{"formula": "Sc6RhSb2", "space_group": "P-62m", "property": "electric field gradients and quadrupole couplings", "method": {"name": "r²SCAN", "program": "dft", "known_error": "In our tests on 74 crystals, none a known magnet or with a U, 83 quadrupole couplings lay typically 10% from the measured ones, but small ones can be far off, and in four salts with nearly degenerate d orbitals Fe's Mössbauer splittings were mostly 1.6 to 3 times too large."}, "notes": ["The gradients are for atoms at rest. Vzz is the tensor's principal value of largest size. A coupling is the size of eQVzz/h, for the isotope's tabulated quadrupole moment Q (Stone, IAEA, INDC(NDS)-0833, 2021). A site's number counts its element's sites in the structure's order.", "Spin–orbit coupling is left out, which can move the gradients at and beside Sb. In our tests it moved some heavy elements' by next to nothing, and Bi's in Bi₂Se₃ by over half.", "The gradients are those of the magnetic state, whose order, uneven filling of the orbitals or slight distortion can give a site a gradient or an asymmetry that the structure's symmetry forbids. Where it makes a site's atoms differ, the largest is given. An NQR line leaves out the hyperfine field of that order, which would split it."], "caution": "Some of these results are doubtful; see the notes after them.", "structure": {"cell": {"a": 7.707, "c": 3.911}, "sites": [["Sc", "3f", 0.3971, 0, 0], ["Sc", "3g", 0.7603, 0, 0.5], ["Rh", "1a", 0, 0, 0], ["Sb", "2d", "1/3", "2/3", 0.5]], "relaxed_in": "r²SCAN", "starting_structure": "a calculated one from the Alexandria database"}, "values": {"sites": {"Sc1": {"Vzz_1e21_V_per_m2": -1.81, "asymmetry": 0.59, "isotope": "45Sc", "quadrupole_coupling_size_MHz": 9.62, "highest_NQR_line_MHz": 1.99}, "Sc2": {"Vzz_1e21_V_per_m2": 1.71, "asymmetry": 0.41, "isotope": "45Sc", "quadrupole_coupling_size_MHz": 9.1, "highest_NQR_line_MHz": 1.92}, "Rh": {"Vzz_1e21_V_per_m2": 9.86, "asymmetry": 0.0}, "Sb": {"Vzz_1e21_V_per_m2": -1.02, "asymmetry": 0.0, "Vzz_axis": "along c", "isotope": "121Sb", "quadrupole_coupling_size_MHz": 13.4, "highest_NQR_line_MHz": 4.03}}}, "ground_state": {"method": "r²SCAN", "program": "dft", "energy_above_hull_meV_per_atom": 13, "magnetic_order": "ferromagnetic"}, "notes_on_the_results": {"notes": ["By Löwdin's projections, Sb's p orbital along the axis of Vzz holds 1.37 electrons, and the two across it 1.38 each on average. These counts move charge from anions to cations, so they compare only between sites with like neighbours, and to about 0.03 electron. In our tests an imbalance of under 0.2 electron followed the gradient poorly.", "At Sc1, Sc2 and Rh, a coarser mesh of k-points may change the gradient by up to a quarter, or by 0.04 × 10²¹ V/m² where it is small.", "The remaining notes are on the crystal's structure and ground state.", "DFT often gives a metal weak moments that the real one lacks, so this one's may not be real."]}, "run_times": {"this_property": ["r²SCAN single point with electric field gradients, 2 runs (9 atoms, spin-polarised): 40 s (1,296 k-points) and 87 s (2,541 k-points) on 16 vCPUs (AMD EPYC).", "r²SCAN single point (9 atoms, 637 k-points, spin-polarised): 33 s on 16 vCPUs (AMD EPYC).", "Together these used 43 vCPU-minutes."]}}